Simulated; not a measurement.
{"formula": "Sr4SeBr6", "space_group": "P4_2/nmc", "property": "relaxed structure and formation energy", "method": {"name": "r²SCAN+rVV10", "program": "dft"}, "notes": ["A learned potential took the relaxation's first steps, and DFT finished it. No distortion of lower symmetry was looked for, except any that an order of spins or orbitals brings, so the crystal may be unstable against one.", "The hull is built from a list of measured and predicted phases of these elements, in the same method. Most of those were relaxed by a learned potential and then loosely by DFT, which in a few left the potential's cell as it was.", "A label such as Br1 counts that element's sites, in the structure's order.", "The formation energy is relative to fcc Sr (ferromagnetic in r²SCAN+rVV10, unlike the real metal; the moments lower that metal by about 8 meV per Sr atom), trigonal Se and solid Br₂.", "Our list of phases has no other structure of this formula, so none was compared.", "The gap of a halide in r²SCAN+rVV10 is typically 25 to 35% too narrow, by our tests."], "structure": {"origin_choice": 2, "cell": {"a": 10.194, "c": 7.323}, "sites": [["Sr", "8g", 0.25, 0.0063, 0.0604], ["Se", "2a", 0.75, 0.25, 0.75], ["Br", "4d", 0.25, 0.25, 0.3186], ["Br", "8f", 0.5396, 0.4604, 0.25]], "relaxed_in": "r²SCAN+rVV10", "before_relaxation": {"source": "a calculated one from the Alexandria database", "space_group": "P4_2/nmc", "origin_choice": 2, "cell": {"a": 10.35, "c": 7.409}, "sites": [["Sr", "8g", 0.25, 0.0059, 0.0606], ["Se", "2a", 0.75, 0.25, 0.75], ["Br", "4d", 0.25, 0.25, 0.3171], ["Br", "8f", 0.5382, 0.4618, 0.25]]}}, "values": {"formation_energy_eV_per_atom": -2.367, "energy_above_hull_meV_per_atom": 50, "cohesive_energy_eV_per_atom": 4.13, "band_gap_eV": 4.11, "gap_is_direct": true, "least_direct_gap_eV": 4.11, "density_g_per_cm3": 3.97, "volume_Å3_per_atom": 34.59, "magnetic_order": "none", "dimensions_of_bonding": 3, "is_polar": false, "nearest_neighbours_Å": {"Sr–Se": 2.96, "Sr–Br": 3.05}, "neighbours": {"Sr": "1 Se at 2.96 Å and 6 Br at 3.05 to 3.28 Å", "Se": "4 Sr at 2.96 Å", "Br1": "4 Sr (2 at 3.05 and 2 at 3.12 Å)", "Br2": "4 Sr (2 at 3.16 and 2 at 3.28 Å)"}, "lowest_mixture_of_other_formulas": [{"formula": "SrBr2", "space_group": "P4/n", "share_of_atoms": 0.818, "formation_energy_eV_per_atom": -2.424, "structure_is_from": "the Materials Project"}, {"formula": "SrSe", "space_group": "Fm-3m", "share_of_atoms": 0.182, "formation_energy_eV_per_atom": -2.388, "structure_is_from": "the Materials Project"}], "energy_above_that_mixture_meV_per_atom": 50}, "notes_on_the_results": {"notes": ["Through its 1 Se and 6 Br, Sr shares edges with 9 Sr, and corners with 3 Sr.", "No moments survive from a start with parallel spins.", "The band gap is direct, at Γ. The valence bands are as high at a point near k = (0.11, 0, 0.25), to within 0.01 eV. Here k is in the reciprocal axes of the conventional cell."], "on_the_method": {"known_error": "On compounds with a large volume per atom in our tests, it missed measured formation enthalpies by 0.06 eV per atom and volumes by 1.7% on average. Its competing phases and elements may have used any of our builds. Put on one zero, their energies agreed within 0.13 meV per atom in nine of ten, but about one magnetic run in fifty ended in another state."}}, "run_times": {"relaxation_and_ground_state": ["The learned potential PET-MAD, first guess at the structure, which DFT may not use (22 atoms): 11 s on 4 vCPUs (AMD EPYC).", "r²SCAN+rVV10 single point, 2 runs (22 atoms): 11 s (3×3×3 k-mesh, spin-polarised) and 16 s (54 k-points) on 16 vCPUs (Intel Xeon).", "r²SCAN+rVV10 relaxation (22 atoms, 3×3×3 k-mesh, 5 steps): 7 s on 16 vCPUs (AMD EPYC).", "r²SCAN+rVV10 single point with band energies, 2 runs (22 atoms, 16 k-points): 6 s (bands at 9 k-points) and 38 s (bands at 32 k-points) on 16 vCPUs.", "Together these used 22 vCPU-minutes."]}}